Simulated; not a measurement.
{"formula": "C4H15NO12Si5", "space_group": "P2_1", "property": "band gap under pressure", "method": {"name": "r²SCAN+rVV10, from cells of slightly less and more volume with the shape and atoms relaxed, at 0 K", "program": "dft", "known_error": "In our tests of r²SCAN on nine mostly stiff crystals without moments, the gap's dE/d ln V was on average 1.0 eV from the measured one and its dE/dP 7 meV per GPa, though a soft crystal's error per GPa can be many times that."}, "notes": ["Its molecules, chains or layers are only weakly bound to one another, so the modulus, and any slope per GPa, is rough.", "The remaining notes are on the crystal's structure and ground state.", "The gap in r²SCAN+rVV10 is typically 20 to 30% too narrow, by our tests."], "caution": "Some of these results are doubtful; see the notes after them.", "values": {"gap_slope_with_pressure_meV_per_GPa": 149, "gap_slope_with_log_volume_eV": -5.04, "least_direct_gap_slope_with_log_volume_eV": -5.06, "hydrostatic_bulk_modulus_GPa": 33.8}, "structure": {"cell": {"a": 8.563, "b": 9.174, "c": 8.865, "beta": 93.79}, "sites": [["N", "2a", 0.2411, -0.0086, 0.2279], ["H", "2a", -0.0041, 0.9689, 0.2145], ["H", "2a", 0.0735, 1.0465, 0.0514], ["H", "2a", 0.1406, 0.145, 0.3701], ["H", "2a", 0.0947, 0.8548, 0.0884], ["H", "2a", 0.2206, 0.2186, 0.205], ["H", "2a", 0.166, 0.5172, 0.1448], ["H", "2a", 0.1635, 0.8826, 0.4181], ["H", "2a", 0.2767, 0.3483, 0.9796], ["H", "2a", 0.2837, 0.6018, 0.9614], ["H", "2a", 0.3546, 0.0687, 0.0414], ["H", "2a", 0.3482, 0.159, 0.3611], ["H", "2a", 0.2683, 0.7727, 0.2934], ["H", "2a", 0.373, 0.8763, 0.0745], ["H", "2a", 0.372, -0.1007, 0.4153], ["H", "2a", 0.4821, 0.0017, 0.1939], ["Si", "2a", 0.0278, 1.0074, 0.6791], ["Si", "2a", 0.2667, 0.7601, 0.7464], ["Si", "2a", 0.2695, 0.5031, 0.5288], ["Si", "2a", 0.2888, 0.2319, 0.7511], ["Si", "2a", 0.456, 0.4948, 0.2281], ["C", "2a", 0.09, 0.9632, 0.1382], ["C", "2a", 0.2372, 0.1399, 0.2966], ["C", "2a", 0.2631, 0.8784, 0.3483], ["C", "2a", 0.3731, -0.0162, 0.1263], ["O", "2a", 0.0638, 0.5551, 0.1782], ["O", "2a", 0.0845, 0.5031, 0.477], ["O", "2a", 0.1087, 0.8478, 0.6912], ["O", "2a", 0.1637, 0.1273, 0.6585], ["O", "2a", 0.2301, 0.2672, 0.9156], ["O", "2a", 0.2246, 0.6716, 0.893], ["O", "2a", 0.3314, 0.4819, 0.0881], ["O", "2a", 0.3165, 0.6575, 0.607], ["O", "2a", 0.3078, 0.378, 0.6524], ["O", "2a", 0.3742, 0.4744, 0.3882], ["O", "2a", 0.4098, 0.8714, 0.7789], ["O", "2a", 0.4589, 0.1538, 0.7636]], "relaxed_in": "r²SCAN+rVV10", "starting_structure": "a calculated one from the Open Quantum Materials Database"}, "ground_state": {"method": "r²SCAN+rVV10", "program": "dft", "energy_above_hull_meV_per_atom": 57, "band_gap_eV": 6.06, "magnetic_order": "none"}, "notes_on_the_results": {"notes": ["With 2% less and more volume (steps of 0.02 in ln V), and the shape and atoms relaxed, the pressure changes by +0.71 and −0.65 GPa, which is a bulk modulus of 33.8 GPa. Each 1% of volume changes a by 0.46%, b by 0.33% and c by 0.23%, and the angles too.", "The r²SCAN+rVV10 gap changes by +98 meV when squeezed and by −104 meV when stretched, so dE/d ln V is −5.04 eV and dE/dP is 149.0 meV per GPa.", "The least direct gap changes by +99 meV when squeezed and by −104 meV when stretched, so its dE/d ln V is −5.06 eV and its dE/dP is 149.7 meV per GPa.", "Its elastic constants didn't settle whether the structure is mechanically stable, and these results are for it with its symmetry kept.", "The remaining notes are on the crystal's structure and ground state.", "The crystal's relaxation moved far from the starting structure."]}, "run_times": {"this_property": ["r²SCAN+rVV10 relaxation in a fixed cell, 9 runs (74 atoms, 60 k-points): from 43 s (1 step) to 2.8 min (7 steps) on 16 vCPUs (AMD EPYC), summing to 16 min.", "r²SCAN+rVV10 single point with band energies, 3 runs (74 atoms, 16 k-points): from 38 s (bands at 45 k-points) to 42 s (bands at 44 k-points) on 16 vCPUs (AMD EPYC), summing to 2.0 min.", "Together these used 4.7 vCPU-hours."]}}